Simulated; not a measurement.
{"formula": "K3AmAs2S8", "space_group": "C2/c", "property": "relaxed structure and formation energy", "method": {"name": "r²SCAN+rVV10", "program": "dft", "known_error": "On compounds of Pa to Cm in our tests, with or without rVV10, it missed over 50 measured formation enthalpies by 0.07 to 0.08 eV per atom and 147 volumes by 2.2% on average."}, "notes": ["DFT took every step of the relaxation. No distortion of lower symmetry was looked for, except any that an order of spins or orbitals brings, so the crystal may be unstable against one.", "The values with spin–orbit coupling rest on a further run, with no atom moved and the spins started along c. All the others leave it out. With Pa to Cm we haven't tested the coupling's effect on the formation energy against measurement, and it can differ much between functionals and between programs.", "The hull is built from a list of measured and predicted phases of these elements, in the same method. Most of those were relaxed by a learned potential and then loosely by DFT, which in a few left the potential's cell as it was.", "In our tests the cohesive energies of Th to Cm missed by up to 1 eV per atom.", "The density takes Am's mass number as 243.", "A label such as K1 counts that element's sites, in the structure's order.", "Our list of phases has no other structure of this formula, so none was compared.", "Nearly all the compounds of Am from which the hull is built are copies of like elements' compounds, so a missing competing phase is likelier than usual.", "A partly filled 5f shell has several states in r²SCAN, and a calculation can end in one that is up to 0.1 eV per atom above the lowest, with another gap and another ranking of the magnetic orders. In our tests against measurement, r²SCAN bound trivalent americium too weakly, by about 0.8 eV for each Am atom, and tetravalent by 0.4. So it can make americium divalent where it really isn't.", "The moments on americium are the spins alone, without the orbital moment. In trivalent americium, the usual kind, the orbital moment cancels the spin, so americium may really have no moment.", "Americium has no stable isotope, so this crystal is radioactive.", "Its two gaps alone don't show whether spin–orbit coupling has inverted the bands.", "r²SCAN+rVV10 can choose the wrong magnetic order, or give one to a crystal that really has none."], "caution": "Some of these results are doubtful; see the notes after them.", "structure": {"cell": {"a": 10.346, "b": 18.682, "c": 8.816, "beta": 117.1}, "sites": [["K", "4a", 0, 0, 0], ["K", "4e", 0, 0.2352, 0.25], ["K", "4e", 0, 0.4976, 0.25], ["Am", "4e", 0, 0.7431, 0.25], ["As", "8f", 0.2165, 0.3784, 0.1089], ["S", "8f", 0.0156, 0.357, 0.5133], ["S", "8f", 0.1832, 0.1763, 0.6461], ["S", "8f", 0.2034, 0.1701, 0.0573], ["S", "8f", 0.247, 0.009, 0.8695]], "relaxed_in": "r²SCAN+rVV10", "before_relaxation": {"source": "a guess, made by putting other elements into another crystal's structure, with its cell estimated from like compounds, by learned potentials and a fit to DFT's volumes", "space_group": "C2/c", "cell": {"a": 10.544, "b": 19.167, "c": 9.002, "beta": 117.37}, "sites": [["K", "4a", 0, 0, 0], ["K", "4e", 0, 0.2418, 0.25], ["K", "4e", 0, 0.4965, 0.25], ["Am", "4e", 0, 0.7427, 0.25], ["As", "8f", 0.2184, 0.3758, 0.1043], ["S", "8f", 0.0117, 0.3559, 0.5189], ["S", "8f", 0.1833, 0.1779, 0.6553], ["S", "8f", 0.2019, 0.1719, 0.0563], ["S", "8f", 0.2464, 0.0142, 0.8708]]}}, "values": {"formation_energy_eV_per_atom": -0.997, "energy_above_hull_meV_per_atom": 10, "cohesive_energy_eV_per_atom": 3.58, "band_gap_eV": 0.38, "gap_is_direct": true, "least_direct_gap_eV": 0.38, "density_g_per_cm3": 3.36, "volume_Å3_per_atom": 27.09, "magnetic_order": "ferromagnetic", "kind_of_order_is_decided_in_this_method": false, "net_moment_μB_per_formula_unit": 6.0, "formation_energy_with_spin_orbit_eV_per_atom": -1.005, "band_gap_with_spin_orbit_eV": 0.31, "dimensions_of_bonding": 3, "is_polar": false, "nearest_neighbours_Å": {"As–S": 2.13, "Am–S": 2.86, "K–S": 3.1}, "neighbours": {"K1": "8 S (2 at 3.10, 2 at 3.25 and 4 at 3.72 Å)", "K2 and K3": "8 S at 3.19 to 3.47 Å", "Am": "8 S at 2.86 to 3.07 Å", "As": "4 S (1 at 2.13, 1 at 2.17 and 2 at 2.18 Å) [AsS₄ tetrahedron, angles 105 to 113°]", "S1 and S2": "1 As at 2.17 to 2.18 Å, 1 Am at 2.86 to 2.88 Å and 3 K at 3.20 to 3.72 Å", "S3": "1 As at 2.18 Å, 2 Am at 3.03 and 3.07 Å and 2 K at 3.47 and 3.72 Å", "S4": "1 As at 2.13 Å and 4 K at 3.10 to 3.25 Å"}, "shortest_distances_of_other_pairs_Å": {"K–As": 3.73}, "lowest_mixture_of_other_formulas": [{"formula": "KAsS3", "space_group": "P2_1", "share_of_atoms": 0.357, "formation_energy_eV_per_atom": -0.628, "structure_is_from": "Alexandria"}, {"formula": "K3AsS4", "space_group": "Pnma", "share_of_atoms": 0.286, "formation_energy_eV_per_atom": -1.056, "structure_is_from": "the Materials Project"}, {"formula": "AmS2", "space_group": "P2_1/c", "share_of_atoms": 0.214, "formation_energy_eV_per_atom": -1.724, "structure_is_by_analogy": true}, {"formula": "KAsS2", "space_group": "Cc", "share_of_atoms": 0.143, "formation_energy_eV_per_atom": -0.784, "structure_is_by_analogy": true}], "energy_above_that_mixture_meV_per_atom": 10}, "notes_on_the_results": {"notes": ["The lowest orders that were compared lie within 1 meV per magnetic atom of each other, so in this method the crystal would order only below about 10 K, if at all, unless other pairs of spins couple more strongly.", "Through its 8 S, Am shares edges with 2 Am and 4 As. Through its 4 S, As shares edges with 2 Am. That count leaves out K.", "The formation energy is relative to bcc K, double hcp Am (antiferromagnetic in r²SCAN+rVV10, unlike the real metal), grey As and orthorhombic S₈.", "The relaxed crystal is itself among the listed phases, one built by analogy with a form of K₃NdAs₂S₈.", "The magnetic order is undecided, since the lowest states are too close to rank with confidence.", "The gap depends on the order: in r²SCAN+rVV10 and on the same k-points, another state, with opposed spins and no net moment, has a gap that is 0.06 eV wider.", "The band gap is direct, at the zone-boundary point k = (0, 1, 0). Both edges of the gap belong to the majority spin. The conduction bands are as low at Γ, to within 0.01 eV. r²SCAN puts the filled 5f levels of americium too high and the empty ones too low, so the real gap may be much wider than r²SCAN's. Here k is in the reciprocal axes of the conventional cell."]}, "run_times": {"relaxation_and_ground_state": ["r²SCAN+rVV10 single point, 19 runs (spin-polarised): from 58 s (28 atoms, 40 k-points, light settings) to 11 min (56 atoms, 24 k-points) on 16 vCPUs (Intel Xeon), summing to 60 min.", "r²SCAN+rVV10 relaxation (28 atoms, 24 k-points, spin-polarised, 8 steps): 11 min on 16 vCPUs (Intel Xeon).", "r²SCAN+rVV10 single point with band energies, 4 runs (28 atoms, spin-polarised): from 2.0 min (16 k-points, bands at 18 k-points) to 5.3 min (48 k-points, bands at 84 k-points) on 16 vCPUs (Intel Xeon), summing to 14 min.", "r²SCAN+rVV10+SOC single point with band energies, 2 runs (28 atoms, 16 k-points): 12 min (bands at 18 k-points) and 48 min (with a search for the band edges over many further k-points) on 16 vCPUs (Intel Xeon).", "Together these used 39 vCPU-hours."]}}